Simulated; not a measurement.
{"series": "Li through openings in monolayer GaS", "what_changes": "the opening", "about": "These values are gathered from the members' own records, and the series may have further members that aren't given here. A pair of members is compared in the methods that have both. The methods disagree on it if two put it in opposite orders, each by more than any stated margin, and it's otherwise too close to tell if one is within that margin. Signs are counted likewise. A percentage is null where the mean size is within the margin. Agreement between methods doesn't show that they're right.", "quantities": [{"quantity": "the barrier for one neutral atom to pass through, from where it lands on the upper face (0 where it falls into the opening; a low one can hide a deep trap, as it leaves out the energy to get away), in eV", "methods_and_checks": ["Plane-wave PAW DFT in our DFT code, on a neutral, free-standing sheet. r²SCAN+rVV10 (in TaS₂ and NbS₂, rev-vdW-DF2) relaxed the minima and paths, which the learned potential PET-MAD-S 1.6 proposed, and the other functionals are single points at its structures. The barriers are unchecked, as we found no measured one for a metal's passage through a known opening. Against related measurements, mostly on supported sheets or bulk crystals, r²SCAN+rVV10 missed two of our marks. Taking a top under the free atom's energy plus 0.3 eV as passable, it gave 4 of 5 reported outcomes (3 of them inferred with DFT's help), but not the only one that was blocked, Au at bilayer silica. For K on graphene it gave a binding 46% (0.46 eV) stronger, and a height just over 7% lower, than those on graphite, against marks of 25% and 7%. It met our marks on 6 bond lengths in graphene's holes (1.2% off on average; 4 are EXAFS fits of N-doped carbon powders) and on adatoms' sites and magnetism (5 of 6 right, but not Co's site). The search can miss a lower path or minimum. A second one, with other random starts and twice the effort, moved 5 of 58 random cases' barriers by over 0.1 eV: one down by 0.4 eV (53%), and four up by 8 to 14%. Another learned potential led DFT to a barrier over 0.1 eV lower in 2 of 27 (by 4 to 5%), and to such a deeper minimum in 1 of 28 (by 7% of its binding). Cells about twice as large moved 10 barriers by 0.05 eV on average (1.5% of their mean, but 45% of the smallest), and their binding energies by up to 7%, though the cases that depend most on the k-mesh weren't among them. In 4 cases VASP, on the same structures, differed by up to 0.02 eV in the barrier (at most 8%) and up to 0.13 eV in the binding energy (29% of that one)."], "members": [{"member": "no defect", "r²SCAN+rVV10": 1.16, "HSE06+rVV10": 1.15, "rev-vdW-DF2": 1.23, "RPBE": 1.17}, {"member": "one S vacancy in the upper face", "r²SCAN+rVV10": 1.52, "HSE06+rVV10": 1.5, "rev-vdW-DF2": 1.38, "RPBE": 1.38}], "agreement": {"margin": 0.1, "all methods": {"on_each_member's_sign": {"agree": 2, "disagree": 0}, "on_each_pair's_order": {"agree": 1, "disagree": 0}}, "HSE06+rVV10 against r²SCAN+rVV10": {"on_each_member's_sign": {"agree": 2, "disagree": 0}, "on_each_pair's_order": {"agree": 1, "disagree": 0}, "mean_difference": -0.015, "mean_absolute_difference_as_percent_of_the_mean_size": 1.1, "mean_absolute_difference_in_changes_between_members_as_percent_of_their_mean_size": 2.8}, "rev-vdW-DF2 against r²SCAN+rVV10": {"on_each_member's_sign": {"agree": 2, "disagree": 0}, "on_each_pair's_order": {"agree": 1, "disagree": 0}, "mean_difference": -0.035, "mean_absolute_difference_as_percent_of_the_mean_size": 7.8, "mean_absolute_difference_in_changes_between_members_as_percent_of_their_mean_size": 58.3}, "RPBE against r²SCAN+rVV10": {"on_each_member's_sign": {"agree": 2, "disagree": 0}, "on_each_pair's_order": {"agree": 1, "disagree": 0}, "mean_difference": -0.065, "mean_absolute_difference_as_percent_of_the_mean_size": 5.6, "mean_absolute_difference_in_changes_between_members_as_percent_of_their_mean_size": 41.7}}}, {"quantity": "the atom's binding energy in the deepest minimum that was found at the opening with the sheet's atoms in their places, from the free atom (positive where it binds), in eV", "methods_and_checks": ["Plane-wave PAW DFT in our DFT code, on a neutral, free-standing sheet. r²SCAN+rVV10 (in TaS₂ and NbS₂, rev-vdW-DF2) relaxed the minima and paths, which the learned potential PET-MAD-S 1.6 proposed, and the other functionals are single points at its structures. The barriers are unchecked, as we found no measured one for a metal's passage through a known opening. Against related measurements, mostly on supported sheets or bulk crystals, r²SCAN+rVV10 missed two of our marks. Taking a top under the free atom's energy plus 0.3 eV as passable, it gave 4 of 5 reported outcomes (3 of them inferred with DFT's help), but not the only one that was blocked, Au at bilayer silica. For K on graphene it gave a binding 46% (0.46 eV) stronger, and a height just over 7% lower, than those on graphite, against marks of 25% and 7%. It met our marks on 6 bond lengths in graphene's holes (1.2% off on average; 4 are EXAFS fits of N-doped carbon powders) and on adatoms' sites and magnetism (5 of 6 right, but not Co's site). The search can miss a lower path or minimum. A second one, with other random starts and twice the effort, moved 5 of 58 random cases' barriers by over 0.1 eV: one down by 0.4 eV (53%), and four up by 8 to 14%. Another learned potential led DFT to a barrier over 0.1 eV lower in 2 of 27 (by 4 to 5%), and to such a deeper minimum in 1 of 28 (by 7% of its binding). Cells about twice as large moved 10 barriers by 0.05 eV on average (1.5% of their mean, but 45% of the smallest), and their binding energies by up to 7%, though the cases that depend most on the k-mesh weren't among them. In 4 cases VASP, on the same structures, differed by up to 0.02 eV in the barrier (at most 8%) and up to 0.13 eV in the binding energy (29% of that one)."], "members": [{"member": "no defect", "r²SCAN+rVV10": 1.19, "HSE06+rVV10": 1.18, "rev-vdW-DF2": 1.21, "RPBE": 0.95}, {"member": "one S vacancy in the upper face", "note": "In r²SCAN+rVV10 a minimum away from the opening lies 0.07 eV deeper.", "r²SCAN+rVV10": 2.27, "HSE06+rVV10": 2.19, "rev-vdW-DF2": 2.17, "RPBE": 1.91}], "agreement": {"margin": 0.1, "all methods": {"on_each_member's_sign": {"agree": 2, "disagree": 0}, "on_each_pair's_order": {"agree": 1, "disagree": 0}}, "HSE06+rVV10 against r²SCAN+rVV10": {"on_each_member's_sign": {"agree": 2, "disagree": 0}, "on_each_pair's_order": {"agree": 1, "disagree": 0}, "mean_difference": -0.045, "mean_absolute_difference_as_percent_of_the_mean_size": 2.6, "mean_absolute_difference_in_changes_between_members_as_percent_of_their_mean_size": 6.5}, "rev-vdW-DF2 against r²SCAN+rVV10": {"on_each_member's_sign": {"agree": 2, "disagree": 0}, "on_each_pair's_order": {"agree": 1, "disagree": 0}, "mean_difference": -0.04, "mean_absolute_difference_as_percent_of_the_mean_size": 3.5, "mean_absolute_difference_in_changes_between_members_as_percent_of_their_mean_size": 11.1}, "RPBE against r²SCAN+rVV10": {"on_each_member's_sign": {"agree": 2, "disagree": 0}, "on_each_pair's_order": {"agree": 1, "disagree": 0}, "mean_difference": -0.3, "mean_absolute_difference_as_percent_of_the_mean_size": 17.3, "mean_absolute_difference_in_changes_between_members_as_percent_of_their_mean_size": 11.1}}}]}